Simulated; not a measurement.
{"formula": "Ca3GaAs3", "space_group": "Cmce", "property": "electric field gradients and quadrupole couplings", "method": {"name": "r²SCAN+rVV10", "program": "dft", "known_error": "In our tests on 74 crystals, 83 quadrupole couplings of various elements lay typically 10% from the measured ones, and within 25% four times in five, though small ones can be far off."}, "notes": ["The gradients are for atoms at rest. Vzz is the tensor's principal value of largest size. A coupling is the size of eQVzz/h, for the isotope's tabulated quadrupole moment Q (Stone, IAEA, INDC(NDS)-0833, 2021). A site's number counts its element's sites in the structure's order."], "caution": "Some of these results are doubtful; see the notes after them.", "values": {"sites": {"Ca1": {"Vzz_1e21_V_per_m2": 1.28, "asymmetry": 0.66, "isotope": "43Ca", "quadrupole_coupling_size_MHz": 1.27, "highest_NQR_line_MHz": 0.259}, "Ca2": {"Vzz_1e21_V_per_m2": -1.04, "asymmetry": 0.87, "isotope": "43Ca", "quadrupole_coupling_size_MHz": 1.03, "highest_NQR_line_MHz": 0.203}, "Ga": {"Vzz_1e21_V_per_m2": -2.64, "asymmetry": 0.53, "isotope": "69Ga", "quadrupole_coupling_size_MHz": 10.9, "highest_NQR_line_MHz": 5.71}, "As1": {"Vzz_1e21_V_per_m2": -13.7, "asymmetry": 0.54, "Vzz_axis": "at 90° to its shortest bond (to Ga)", "isotope": "75As", "quadrupole_coupling_size_MHz": 103, "highest_NQR_line_MHz": 53.9}, "As2": {"Vzz_1e21_V_per_m2": 14.2, "asymmetry": 0.27, "Vzz_axis": "towards a neighbouring Ga", "isotope": "75As", "quadrupole_coupling_size_MHz": 107, "highest_NQR_line_MHz": 54.1}}}, "structure": {"cell": {"a": 18.429, "b": 6.248, "c": 12.086}, "sites": [["Ca", "8f", 0, 0.1844, 0.146], ["Ca", "16g", 0.1776, 0.1944, 0.8699], ["Ga", "8d", 0.4116, 0, 0], ["As", "8f", 0, 0.2153, 0.3899], ["As", "16g", 0.1616, 0.2212, 0.6245]], "relaxed_in": "r²SCAN+rVV10", "starting_structure": "a calculated one from the Alexandria database"}, "ground_state": {"method": "r²SCAN+rVV10", "program": "dft", "energy_above_hull_meV_per_atom": 19, "magnetic_order": "none"}, "notes_on_the_results": {"notes": ["By Löwdin's projections, As1's p orbital along the axis of Vzz holds 1.51 electrons, and the two across it 1.25 each on average; As2's p orbital along the axis of Vzz holds 1.19 electrons, and the two across it 1.48 each on average. These counts move charge from anions to cations, so they compare only between sites with like neighbours, and to about 0.03 electron. In our tests such counts followed large changes of a gradient, but not always those of about 10%.", "Where the asymmetry is near 1, Vzz's sign and axis say little.", "The remaining notes are on the crystal's structure and ground state.", "The crystal lies 19 meV per atom above another structure of this formula, one from the Materials Project in space group Pnma.", "At its size, the gap in r²SCAN+rVV10 is typically 20 to 40% too narrow, by our tests, and can be under half the real one."]}, "run_times": {"this_property": ["r²SCAN+rVV10 single point with electric field gradients (28 atoms, 60 k-points): 40 s on 16 vCPUs (Intel Xeon).", "r²SCAN+rVV10 single point (28 atoms, 60 k-points): 50 s on 16 vCPUs (Intel Xeon).", "Together these used 24 vCPU-minutes."]}}